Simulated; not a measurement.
{"formula": "ScNi4Al8", "space_group": "I4/mmm", "property": "relaxed structure and formation energy", "method": {"name": "r²SCAN", "program": "dft", "known_error": "On alloys and other crystals with few anions or none in our tests, it missed measured formation enthalpies by 0.05 eV per atom and volumes by 1.5% on average. Its competing phases and elements may have used any of our builds. Put on one zero, their energies agreed within 0.13 meV per atom in nine of ten, but about one magnetic run in fifty ended in another state."}, "notes": ["A learned potential took the relaxation's first steps, and DFT finished it. No distortion of lower symmetry was looked for, except any that an order of spins or orbitals brings, so the crystal may be unstable against one.", "The hull is built from a list of measured and predicted phases of these elements, in the same method. Most of those were relaxed by a learned potential and then loosely by DFT, which in a few left the potential's cell as it was.", "In our tests the cohesive energies of 22 transition metals missed by 0.4 eV per atom on average, and a compound carries its elements' errors in proportion.", "The states at the Fermi level are averaged over about 0.1 eV.", "A label such as Al1 counts that element's sites, in the structure's order.", "The formation energy is relative to hcp Sc (ferromagnetic in r²SCAN, unlike the real metal; the moments lower that metal by about 40 meV per Sc atom), ferromagnetic fcc Ni and fcc Al.", "Our list of phases has no other structure of this formula, so none was compared."], "values": {"formation_energy_eV_per_atom": -0.608, "energy_above_hull_meV_per_atom": 8, "cohesive_energy_eV_per_atom": 4.56, "band_gap_eV": 0.0, "states_at_fermi_level_per_eV_per_atom": 0.34, "unenhanced_sommerfeld_coefficient_mJ_per_K2_per_mol_of_atoms": 0.79, "density_g_per_cm3": 4.6, "volume_Å3_per_atom": 13.77, "magnetic_order": "none", "dimensions_of_bonding": 3, "is_polar": false, "nearest_neighbours_Å": {"Ni–Al": 2.47, "Sc–Al": 2.88}, "neighbours": {"Sc": "12 Al (4 at 2.88 and 8 at 3.12 Å) and 8 Ni at 3.24 Å", "Ni": "8 Al (4 at 2.47 and 4 at 2.57 Å), 2 Ni at 2.51 Å and 2 Sc at 3.24 Å [icosahedron]", "Al1": "4 Ni at 2.57 Å, 9 Al (5 at 2.70 to 2.72 and 4 at 3.15 Å) and 1 Sc at 2.88 Å", "Al2": "4 Ni at 2.47 Å, 6 Al (2 at 2.63, 2 at 2.71 and 2 at 2.72 Å) and 2 Sc at 3.12 Å [distorted icosahedron]"}, "lowest_mixture_of_other_formulas": [{"formula": "Ni2Al3", "space_group": "P-3m1", "share_of_atoms": 0.692, "formation_energy_eV_per_atom": -0.64, "structure_is_from": "the Materials Project"}, {"formula": "ScAl3", "space_group": "Pm-3m", "share_of_atoms": 0.185, "formation_energy_eV_per_atom": -0.481, "structure_is_from": "the Materials Project"}, {"formula": "ScNiAl2", "space_group": "Cmcm", "share_of_atoms": 0.123, "formation_energy_eV_per_atom": -0.686, "structure_is_from": "the Materials Project"}], "energy_above_that_mixture_meV_per_atom": 8}, "structure": {"cell": {"a": 8.448, "c": 5.016}, "sites": [["Sc", "2a", 0, 0, 0], ["Ni", "8f", 0.25, 0.25, 0.25], ["Al", "8i", 0.3405, 0, 0], ["Al", "8j", 0.2797, 0.5, 0]], "relaxed_in": "r²SCAN", "before_relaxation": {"source": "a calculated one from the Alexandria database", "space_group": "I4/mmm", "cell": {"a": 8.498, "c": 5.086}, "sites": [["Sc", "2a", 0, 0, 0], ["Ni", "8f", 0.25, 0.25, 0.25], ["Al", "8i", 0.3402, 0, 0], ["Al", "8j", 0.2796, 0.5, 0]]}}, "notes_on_the_results": {"notes": ["The relaxed crystal is itself among the listed phases, one built by analogy with a form of ScFe₄Al₈.", "No lower state came from starting with parallel or opposed spins."]}, "run_times": {"relaxation_and_ground_state": ["The learned potential PET-OMat, first guess at the structure, which DFT may not use (13 atoms): 9 s on 4 vCPUs (AMD EPYC).", "r²SCAN single point, 8 runs (13 atoms): from 7 s (256 k-points, light settings) to 20 s (180 k-points, spin-polarised, light settings) on 4 vCPUs (AMD EPYC), summing to 1.8 min.", "r²SCAN single point, 4 runs (spin-polarised, light settings): from 8 s (13 atoms, 180 k-points) to 29 s (26 atoms, 128 k-points) on 16 vCPUs (AMD EPYC), summing to 58 s.", "r²SCAN relaxation (13 atoms, 256 k-points, 5 steps): 9 s on 16 vCPUs (AMD EPYC).", "r²SCAN single point with band energies (13 atoms, 256 k-points, bands at 140 k-points): 8 s on 16 vCPUs (Intel Xeon).", "Together these used 28 vCPU-minutes."]}}